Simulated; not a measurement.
{"formula": "C4H6MnN6O3", "space_group": "P2_1/c", "property": "refractive index and optical absorption", "method": {"name": "r²SCAN+rVV10 by independent particles, moved to HSE06's gap, without excitons, local fields, phonons or spin–orbit coupling", "program": "dft", "known_error": "We have no test on magnets, and in our tests on 54 other crystals with direct gaps over 1.2 eV, it missed the refractive index measured below the gap by 3% on average."}, "notes": ["In a magnet one shift for all transitions is crude, and those within an ion's own shell, which colour many such crystals, are missing. Local fields would lower the index and the absorption most for light polarised perpendicular to its layers. In our tests on four layered semiconductors, that index less the one within the layers was 0.2 to 0.6 too high, so a large birefringence may be half the real one, and a small one many times too small or of the wrong sign.", "The onsets share the error of HSE06's gap. We have no test on such salts of divalent manganese, and in our tests on ten ionic halides without moments, to which it gave 4 to 6 eV, HSE06 was 1.1 to 2.6 eV narrower than the measured band gap.", "The remaining notes are on the crystal's structure and ground state.", "Without a U, the gap in r²SCAN+rVV10 of a compound with moments on an open d shell can be several times too narrow.", "r²SCAN+rVV10 can choose the wrong magnetic order, or give one to a crystal that really has none."], "caution": "The crystal's structure or ground state is in some doubt; see the notes after the results.", "structure": {"cell": {"a": 7.406, "b": 11.062, "c": 12.046, "beta": 118.79}, "sites": [["Mn", "2a", 0, 0, 0], ["Mn", "2d", 0.5, 0, 0.5], ["C", "4e", 0.0696, 0.142, 0.3814], ["C", "4e", 0.1167, 0.1036, 0.7799], ["C", "4e", 0.1441, 0.2415, 0.6521], ["C", "4e", 0.2222, 0.6322, 0.1047], ["O", "4e", 0.339, 0.5422, 0.5885], ["O", "4e", 0.4784, 0.6602, 0.4449], ["O", "4e", 0.3847, 0.6017, 0.8216], ["N", "4e", 0.0448, 0.063, 0.8397], ["N", "4e", 0.1, 0.1709, 0.0907], ["N", "4e", 0.127, 0.6546, 0.1686], ["N", "4e", 0.2001, 0.1408, 0.714], ["N", "4e", 0.2474, 0.134, 0.4187], ["N", "4e", 0.3206, 0.6145, 0.0543], ["H", "4e", 0.3719, 0.6958, 0.3674], ["H", "4e", 0.3775, 0.598, 0.5397], ["H", "4e", 0.2358, 0.5907, 0.7709], ["H", "4e", 0.4015, 0.035, 0.0836], ["H", "4e", 0.5683, 0.0833, 0.7397], ["H", "4e", 0.5713, 0.7274, 0.4885]], "relaxed_in": "r²SCAN+rVV10", "starting_structure": "a measured one from the Crystallography Open Database"}, "values": {"refractive_index_at_long_wavelengths": 1.67, "electronic_permittivity": 2.8, "refractive_index_at_589_nm": 1.7, "refractive_index_at_589_nm_by_polarisation": {"at 47° from c": 1.6, "along b": 1.63, "at 18° from a": 1.85}, "birefringence_at_long_wavelengths": 0.24, "birefringence_at_589_nm": 0.256, "abbe_number": 40, "onset_of_direct_absorption_at_1_per_μm_eV": 5.23, "onset_above_band_gap_eV": 0.37, "onset_of_direct_absorption_at_10_per_μm_eV": 5.45, "direct_absorption_at_589_nm_per_μm": 0, "efficiency_of_an_ideal_solar_cell_0.5_μm_thick_by_direct_absorption_percent": 0.0}, "ground_state": {"method": "r²SCAN+rVV10", "program": "dft", "energy_above_hull_meV_per_atom": 230, "magnetic_order": "antiferromagnetic"}, "notes_on_the_results": {"notes": ["Every transition is moved up by 1.88 eV, which makes the least direct gap 4.87 eV, as in HSE06. That is also its band gap, to within 0.02 eV.", "The transition across r²SCAN+rVV10's least direct gap is forbidden or nearly so: its Kane energy 2|p|²/m is under 0.01 eV. The first transition at that point whose mean Kane energy is 1 eV or more lies 1.17 eV higher.", "Direct absorption that is under 1 per μm, but can still matter in a thick piece, begins at the least direct gap of 4.87 eV.", "Some polarisation reaches 1 per μm at 5.22 eV, and at 5.36 eV all of them do, a spread of 0.14 eV. The first polarisation lies at 18° from a and the last nearly perpendicular to the ab plane, 67° apart. In between, the strongest absorption falls back to 1.6 per μm, at 5.28 eV.", "Up to 12 eV, the mean ε₂, smoothed by 0.1 eV, has 5 peaks, of which the lowest in energy and the most prominent are 0.41 at 5.5 eV, 1.9 at 6.7 eV, 4.0 at 8.0 eV and 3.3 at 9.1 eV.", "The remaining notes are on the crystal's structure and ground state.", "The crystal's relaxation moved far from the starting structure.", "Its volume ends 8% smaller than in the measured structure from which it began. The calculation leaves out thermal and zero-point expansion."]}, "run_times": {"this_property": ["HSE06 single point with band energies (160 atoms, 4 k-points, bands at 1 k-point, spin-polarised): 3.2 min on 32 vCPUs (AMD EPYC).", "r²SCAN+rVV10 single point with independent-particle optics (160 atoms, 3×3×3 k-mesh, 783 bands, k·p interpolation between the k-points, spin-polarised): 6.3 min on 32 vCPUs (AMD EPYC).", "r²SCAN+rVV10 single point with independent-particle optics (160 atoms, 3×3×3 k-mesh, 1 k-point for the optics, 267 empty bands, spin-polarised): 22 min on 16 vCPUs (AMD EPYC).", "Together these used 11 vCPU-hours."]}}